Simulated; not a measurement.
{"film": "amorphous La₂Si₂O₇", "gas": "HF", "bond": "La–O", "reaction": "La–O + HF → La–F + H–O", "method": "Plane-wave PAW DFT in VASP 6.6.1, at Γ, in fixed periodic cells with one molecule and no spin. The learned potential PET-MAD, with D3(BJ), proposed paths from each bond's roomiest sides, chose the bonds that DFT repeats, and chose the optimiser's steps. r²SCAN+rVV10 converged every minimum and saddle on its own forces at 400 eV, and relaxed down both sides of each saddle. Vibrations, and the energies that an outcome or a doubt quotes, are also at those settings. The other energies are single points at those structures, at 600 eV and with harder PAW datasets for most non-metals, in r²SCAN+rVV10, r²SCAN, rev-vdW-DF2 and PBE0-D3(BJ), of which the last three may prefer other structures. The top and the products were also tried as a triplet and with opposed spins, in r²SCAN+rVV10.", "cells": "The film is modelled by 6 periodic cells, with no surface, which were chosen from 8 for a low energy, a wide gap and few dangling bonds. First the learned potential PET-MAD-S 1.6 quenched them from the melt at a median of about 70 K/ps, with springs to keep hot anions from pairing. r²SCAN, in an earlier build of our DFT code, then aged each by keeping whichever of over 100 local disturbances lowered it, and r²SCAN+rVV10 relaxed it to zero stress. This record uses 3 of them, with their atoms relaxed again in VASP.", "atoms_in_a_cell": {"La": 20, "O": 70, "Si": 20}, "check_against_measurements": "These reactions missed our check against the literature, which is thin, and covers only H₂O and H₂ at Si–O, Ge–O, Si–Si and Si–N. With zero-point energies, r²SCAN+rVV10's lowest energies of reaction were 0.5 to 1.6 eV under four measured enthalpies, in silica, a sodium silicate and amorphous silicon, with one sign right. That mean error of 1.1 eV, or 530% of their size, misses both our first mark of 35% and the looser 0.3 eV that replaced it. Looking afterwards, we found each measured value between our lowest and typical ones, so these quickly made cells' most strained bonds are probably weaker than those that such measurements see. Only two of three measured orders were right, as H₂ came out harder to free from silicon than from its nitride. Two barriers met their mark of 25% on average, which says little: H₂'s release from silicon was 36% too high, and SiO₂'s typical barrier for H₂O matched a value that a model only extrapolates from the growth of cracks.", "known_errors": "In 14 such reactions of small molecules, all four functionals put the top too low against CCSD(T), by 0.16 to 0.23 eV on average (12 to 18%). So their agreement doesn't bound the error, and a rate may be 10³ to 10⁴ times too high at 25 °C, though tunnelling would raise the true one. Their energies of reaction were 0.03 to 0.05 eV off (4 to 8%). At 26 bonds in films, none of them a sulphide or selenide, our second DFT code agreed in r²SCAN+rVV10 to about 0.01 eV (1 to 2%). So did a 2×2×2 mesh, but for In₂O₃ and silicon's Si–Si, where it was 0.05 to 0.08 eV higher (3 to 13%). The search can miss the molecule's lowest pose near a bond, which leaves a barrier too low. The rest is by the learned potential. In a cell twice as wide, tops moved by 0.05 eV on average (3%) and products by 0.08 eV (13%), mostly down. The choice of random bonds leaves a typical value unsure by about 0.2 eV (11% of a top, and 27% of an energy of reaction), and a lowest value depends on these cells' few most strained bonds. The search is less sure in a film with a metal. In three of six such cases, twice the effort found a top or products 0.3 to 0.4 eV lower (about half the lowest values' mean size). It moved medians by up to 0.4 eV (45% of their mean size) for H₂O, and by up to 1.9 eV (160%) for HBr in Al₂O₃, so a large molecule's typical values in a dense film mean little.", "definitions": "The molecule H–Y splits across one of the film's bonds M–X, to give M–Y and X–H. Here M is La, X is O, and Y is the molecule's F. At a metal, Y usually ends among several cations, of which M is only one and needn't be the nearest, so a film's different bonds can give much the same products. Energies over the free gas include the strain of making room in a cell of fixed volume, which a surface would spare, and which can outweigh the bonds' own energies in a dense film or for a large molecule. The molecule reacts alone, inside the film. A second molecule, a surface, a charge or a radical can lower the barrier greatly. Other reactions, as where H goes to an atom that isn't bonded to M, weren't searched, and may be easier or end lower. These products too may lie lower once they have moved further apart. The top is the path's highest saddle, and the barrier counts from the lowest minimum found before it, which is usually the intact molecule near the bond or bound to M. Its way through the film to that minimum isn't included, and may be the slower step. The potential also proposed other forms of the molecule and of the products near the path's two ends, and the ways between those and the path weren't followed. The energy of reaction is that of the products' lowest form found. Where the film relaxed lower once the gas was taken away, energies count from that. Rates are for one bond, by harmonic transition-state theory, with no tunnelling or back reaction. Only the molecule, M, X and X's own H vibrate, none more softly than 60 cm⁻¹. A prefactor goes with the barrier as given, and so holds the zero-point term. The rate at 1 bar is the rate once there times the chance that a molecule is there, in equilibrium with an ideal gas, and free energies have each gas at 1 bar. The film needn't last at these temperatures.", "search": "The cells have 403 such bonds. The potential searched 24 at random, and 24 more whose tops or products were their cell's lowest in a quicker look at the rest. At the random ones it found the molecule falling apart once it was put there at 13, the molecule splitting at another bond first at 6, products that didn't last at 2, a saddle at 2 and no path at 1. Those counts aren't DFT's.", "summary_eV": {"the lowest top over the free gas": {"note": "Of the 5 bonds studied, the molecule falls apart from a start with the bond already open at 1 and falls apart with no barrier once it's put there at 4. The lowest start from which it falls apart lies about 0.9 eV under the free gas, in r²SCAN+rVV10. By the potential, the molecule splits at another bond first at 6 of 24 random bonds, so it may have easier ways to react."}, "the barrier at the bond with the lowest top": {"note": "Of the 5 bonds studied, the molecule falls apart from a start with the bond already open at 1 and falls apart with no barrier once it's put there at 4. By the potential, the molecule splits at another bond first at 6 of 24 random bonds, so it may have easier ways to react."}, "the lowest energy of reaction": {"r²SCAN+rVV10": -2.69, "r²SCAN": -2.47, "rev-vdW-DF2": -2.45, "PBE0-D3(BJ)": -2.46, "note": "M and X stay bonded."}, "a typical top over the free gas": {"note": "Of the 3 typical bonds studied, the molecule falls apart from a start with the bond already open at 1 and falls apart with no barrier once it's put there at 2."}, "a typical barrier": {"note": "None is given at a metal, where it would mostly measure dragging a bound molecule from another cation to a crowded bond."}, "a typical energy of reaction": {"r²SCAN+rVV10": -0.76, "r²SCAN": -0.57, "rev-vdW-DF2": -0.54, "PBE0-D3(BJ)": -0.55, "note": "It's over 3 bonds. The potential found a path of this reaction's own at only 15 of 24 random bonds."}}, "methods_agree_on": {"the sign of the lowest energy of reaction": true, "the sign of a typical energy of reaction": true, "the order of their energies of reaction": true}, "bonds": [{"cell": 1, "atoms_M_and_X": [14, 78], "chosen_for": "being typical", "outcome": "With the bond already open, the molecule falls apart. It was let go from a structure that the potential had relaxed with the molecule held together, which is no minimum, and which r²SCAN+rVV10 at 400 eV puts about 0.1 eV over the free gas. ", "over_the_free_gas_and_the_bare_film_eV": {"products": {"r²SCAN+rVV10": -0.87, "r²SCAN": -0.69, "rev-vdW-DF2": -0.64, "PBE0-D3(BJ)": -0.81}}, "r²SCAN+rVV10": {"zero-point_energies_to_add_eV": {"products": 0.11}, "bare_film": {"M's_neighbours_Å": "O 2.41, O 2.45, O 2.50, O 2.51, O 2.51, O 2.64, O 2.66", "X's_neighbours_Å": "Si 1.64, La 2.51, La 2.53", "angles_at_X_from_M_degrees": [97, 136], "distances_Å": {"M–X": 2.51}, "Bader_charges": {"M": 2.21, "X": -1.54}, "gap_at_Γ_eV": {"r²SCAN+rVV10": 4.9, "PBE0-D3(BJ)": 6.96}}, "products": {"distances_Å": {"M–X": 3.85, "M–Y": 2.29, "Y–H": 1.42, "X–H": 1.0}, "Bader_charges": {"M": 2.23, "X": -1.52, "Y": -0.79, "H": 0.69}, "Y's_neighbours_Å": "La 2.29, La 2.50", "other_bonds_changed": {"made": {"La–F(Y)": 1}}, "gap_at_Γ_eV": {"r²SCAN+rVV10": 4.92, "PBE0-D3(BJ)": 7.02}}, "atoms_about_M_in_the_products_Å": "La(M) 0.00 0.00 0.00; F(Y) 0.62 -0.62 -2.11; O -2.39 0.25 0.17; O 2.07 1.14 -0.44; O -0.43 -1.29 2.01; O 2.06 -1.55 0.02; O -1.35 -2.41 -0.26; O -1.05 1.64 -2.10; H(H) 0.04 -1.87 -2.44; La 3.12 -0.75 -2.06; Si -1.80 -2.90 -1.72; O(X) -0.47 -2.69 -2.70; O -2.99 -1.93 -2.44; O 1.88 -0.29 -4.30; O -2.22 -4.43 -1.89; Si -2.91 -1.87 -4.11; La -0.01 -2.44 -5.17; O -2.42 -3.25 -4.77; O 0.57 -4.88 -4.19", "rates": {"25 °C": {"free_energy_of_reaction_eV": -0.35}, "400 °C": {"free_energy_of_reaction_eV": 0.23}, "900 °C": {"free_energy_of_reaction_eV": 0.98}}}}, {"cell": 2, "atoms_M_and_X": [4, 87], "chosen_for": "a low top", "no_result": "r²SCAN+rVV10 gave no result here. The products didn't come to rest."}, {"cell": 2, "atoms_M_and_X": [5, 37], "chosen_for": "a low top", "outcome": "Once put beside the bond, the molecule falls apart with no barrier. It was let go from a structure that the potential had relaxed with the molecule held together, which is no minimum, and which r²SCAN+rVV10 at 400 eV puts about 0.9 eV under the free gas. M and X stay bonded in the products.", "over_the_free_gas_and_the_bare_film_eV": {"products": {"r²SCAN+rVV10": -1.9, "r²SCAN": -1.69, "rev-vdW-DF2": -1.69, "PBE0-D3(BJ)": -1.64}}, "r²SCAN+rVV10": {"zero-point_energies_to_add_eV": {"products": 0.08}, "bare_film": {"M's_neighbours_Å": "O 2.31, O 2.35, O 2.36, O 2.38, O 2.39, O 2.43", "X's_neighbours_Å": "Si 1.63, La 2.38, La 2.70", "angles_at_X_from_M_degrees": [105, 138], "distances_Å": {"M–X": 2.38}, "Bader_charges": {"M": 2.2, "X": -1.55}, "gap_at_Γ_eV": {"r²SCAN+rVV10": 4.51, "PBE0-D3(BJ)": 6.59}}, "products": {"distances_Å": {"M–X": 2.58, "M–Y": 2.71, "Y–H": 2.31, "X–H": 1.03}, "Bader_charges": {"M": 2.24, "X": -1.5, "Y": -0.83, "H": 0.64}, "Y's_neighbours_Å": "La 2.44, La 2.56, La 2.71", "other_bonds_changed": {"made": {"La–F(Y)": 2}}, "gap_at_Γ_eV": {"r²SCAN+rVV10": 4.67, "PBE0-D3(BJ)": 6.71}}, "atoms_about_M_in_the_products_Å": "La(M) 0.00 0.00 0.00; O 1.14 1.56 1.29; O 1.85 0.25 -1.39; O -1.55 1.18 1.43; O 0.51 -1.11 2.12; O -0.04 -2.38 -0.66; O(X) -1.14 -0.26 -2.30; F(Y) -1.35 2.08 -1.09; H(H) -2.04 0.23 -2.29; Si -1.69 2.78 1.80; La -3.57 1.23 -0.12; O 0.86 -0.12 -3.91; Si -0.76 -0.05 -3.93; O -0.72 3.91 1.11; O -3.60 -1.52 -1.57; La -1.71 -2.86 -2.58; O -3.38 0.85 -2.64; La -0.87 4.46 -1.19; O -1.12 1.41 -4.44; O -1.55 -1.31 -4.55; Si -4.39 -0.47 -2.54", "rates": {"25 °C": {"free_energy_of_reaction_eV": -1.42}, "400 °C": {"free_energy_of_reaction_eV": -0.87}, "900 °C": {"free_energy_of_reaction_eV": -0.16}}}}, {"cell": 2, "atoms_M_and_X": [16, 63], "chosen_for": "a low top and low products", "outcome": "Once put beside the bond, the molecule falls apart with no barrier. It was let go from a structure that the potential had relaxed with the molecule held together, which is no minimum, and which r²SCAN+rVV10 at 400 eV puts about 0.9 eV under the free gas. M and X stay bonded in the products.", "over_the_free_gas_and_the_bare_film_eV": {"products": {"r²SCAN+rVV10": -2.69, "r²SCAN": -2.47, "rev-vdW-DF2": -2.45, "PBE0-D3(BJ)": -2.46}}, "r²SCAN+rVV10": {"zero-point_energies_to_add_eV": {"products": 0.08}, "bare_film": {"M's_neighbours_Å": "O 2.36, O 2.36, O 2.38, O 2.42, O 2.58, O 2.65, O 2.69", "X's_neighbours_Å": "La 2.29, La 2.36, La 2.37", "angles_at_X_from_M_degrees": [109, 110], "distances_Å": {"M–X": 2.36}, "Bader_charges": {"M": 2.18, "X": -1.33}, "gap_at_Γ_eV": {"r²SCAN+rVV10": 4.51, "PBE0-D3(BJ)": 6.59}}, "products": {"distances_Å": {"M–X": 2.58, "M–Y": 2.39, "Y–H": 2.89, "X–H": 0.98}, "Bader_charges": {"M": 2.25, "X": -1.36, "Y": -0.82, "H": 0.62}, "Y's_neighbours_Å": "La 2.39, La 2.48, La 2.83", "other_bonds_changed": {"made": {"La–F(Y)": 2}, "parted": {"La–O": 1}}, "gap_at_Γ_eV": {"r²SCAN+rVV10": 4.71, "PBE0-D3(BJ)": 6.84}}, "atoms_about_M_in_the_products_Å": "La(M) 0.00 0.00 0.00; O 0.35 -0.63 2.25; F(Y) -0.33 -2.36 0.06; O 0.11 -0.61 -2.37; O 1.78 1.54 0.79; O -0.74 2.20 1.08; O(X) 2.34 -0.93 -0.58; O -2.38 -0.36 -1.04; O 0.28 1.96 -1.88; H(H) 2.44 -1.58 0.14; Si -0.61 -1.77 2.93; La 2.12 -1.83 -2.93; La 4.00 1.03 0.02; O 2.43 -2.74 1.98; O -0.37 -3.36 2.58; La -2.39 -3.41 0.95; O -2.55 -3.57 -1.56; La 1.16 -4.52 1.13; O 0.01 -4.91 -0.94; O 2.99 -4.25 -0.28", "rates": {"25 °C": {"free_energy_of_reaction_eV": -2.2}, "400 °C": {"free_energy_of_reaction_eV": -1.67}, "900 °C": {"free_energy_of_reaction_eV": -0.98}}}}, {"cell": 3, "atoms_M_and_X": [11, 74], "chosen_for": "being typical", "outcome": "Once put beside the bond, the molecule falls apart with no barrier. It was let go from a structure that the potential had relaxed with the molecule held together, which is no minimum, and which r²SCAN+rVV10 at 400 eV puts about 0.1 eV over the free gas.", "over_the_free_gas_and_the_bare_film_eV": {"products": {"r²SCAN+rVV10": -0.6, "r²SCAN": -0.4, "rev-vdW-DF2": -0.37, "PBE0-D3(BJ)": -0.35}}, "r²SCAN+rVV10": {"zero-point_energies_to_add_eV": {"products": 0.11}, "bare_film": {"M's_neighbours_Å": "O 2.39, O 2.40, O 2.41, O 2.44, O 2.46, O 2.49", "X's_neighbours_Å": "Si 1.63, La 2.46, La 2.51", "angles_at_X_from_M_degrees": [120, 132], "distances_Å": {"M–X": 2.46}, "Bader_charges": {"M": 2.26, "X": -1.54}, "gap_at_Γ_eV": {"r²SCAN+rVV10": 4.59, "PBE0-D3(BJ)": 6.68}}, "products": {"distances_Å": {"M–X": 3.0, "M–Y": 2.51, "Y–H": 1.3, "X–H": 1.03}, "Bader_charges": {"M": 2.27, "X": -1.52, "Y": -0.79, "H": 0.69}, "Y's_neighbours_Å": "La 2.29, La 2.51", "other_bonds_changed": {"made": {"La–O": 5, "La–F(Y)": 1, "La–O(X)": 1}, "parted": {"La–O": 1}}, "gap_at_Γ_eV": {"r²SCAN+rVV10": 4.63, "PBE0-D3(BJ)": 6.79}}, "atoms_about_M_in_the_products_Å": "La(M) 0.00 0.00 0.00; O -1.24 -1.64 1.16; O -0.22 0.82 2.24; O 2.08 -1.10 -0.61; O -1.93 1.47 -0.21; O 0.52 1.35 -2.02; F(Y) 2.16 0.89 0.92; H(H) 1.47 2.00 0.90; O(X) 0.95 2.80 0.51; O 2.22 -1.07 2.92; La -1.49 3.80 -0.63; Si 1.97 3.61 -0.57; La 3.94 -0.50 1.32; O 3.10 2.80 -1.35; O 0.78 4.23 -1.49; La 1.00 4.36 2.51; O -0.54 5.29 0.98; O 2.48 4.83 0.36", "rates": {"25 °C": {"free_energy_of_reaction_eV": -0.07}, "400 °C": {"free_energy_of_reaction_eV": 0.52}, "900 °C": {"free_energy_of_reaction_eV": 1.29}}}}, {"cell": 3, "atoms_M_and_X": [18, 68], "chosen_for": "being typical", "outcome": "Once put beside the bond, the molecule falls apart with no barrier. It was let go from a structure that the potential had relaxed with the molecule held together, which is no minimum, and which r²SCAN+rVV10 at 400 eV puts about 0.1 eV under the free gas. The products' lowest form is 0.05 eV under the path's own end.", "over_the_free_gas_and_the_bare_film_eV": {"products": {"r²SCAN+rVV10": -0.83, "r²SCAN": -0.62, "rev-vdW-DF2": -0.59, "PBE0-D3(BJ)": -0.48}}, "r²SCAN+rVV10": {"zero-point_energies_to_add_eV": {"products": 0.1}, "bare_film": {"M's_neighbours_Å": "O 2.31, O 2.41, O 2.45, O 2.46, O 2.51, O 2.84, O 2.85", "X's_neighbours_Å": "Si 1.61, La 2.44, La 2.45", "angles_at_X_from_M_degrees": [97, 145], "distances_Å": {"M–X": 2.45}, "Bader_charges": {"M": 2.22, "X": -1.55}, "gap_at_Γ_eV": {"r²SCAN+rVV10": 4.59, "PBE0-D3(BJ)": 6.68}}, "products": {"distances_Å": {"M–X": 3.79, "M–Y": 2.39, "Y–H": 2.17, "X–H": 1.0}, "Bader_charges": {"M": 2.2, "X": -1.5, "Y": -0.8, "H": 0.65}, "Y's_neighbours_Å": "La 2.34, La 2.39", "other_bonds_changed": {"made": {"La–O": 6, "La–O(X)": 1, "La–F(Y)": 1, "La(M)–O": 1}, "parted": {"La–O": 6, "La(M)–O": 1}}, "gap_at_Γ_eV": {"r²SCAN+rVV10": 4.55, "PBE0-D3(BJ)": 6.63}}, "atoms_about_M_in_the_products_Å": "La(M) 0.00 0.00 0.00; F(Y) -1.02 -0.88 -1.97; O 1.74 -1.09 -1.22; O -0.41 2.22 -0.81; O 1.48 -0.71 1.82; O -1.69 -1.53 0.94; O 1.98 1.87 0.07; O -2.65 0.65 -0.08; H(H) -1.84 -2.32 -0.56; Si -2.94 -0.45 1.04; O 0.91 -3.39 0.18; La 0.42 -2.56 -2.74; O(X) -1.76 -3.19 -1.05; O -1.21 1.21 -3.68; O 1.03 -0.47 -4.04; La -1.36 -3.96 1.47; Si -3.03 -3.64 -2.01; O -3.41 -2.58 -3.15; O -4.32 -3.82 -1.04; O -2.45 -5.00 -2.72", "rates": {"25 °C": {"free_energy_of_reaction_eV": -0.31}, "400 °C": {"free_energy_of_reaction_eV": 0.27}, "900 °C": {"free_energy_of_reaction_eV": 1.03}}}}], "run_times": ["r²SCAN+rVV10 relaxation of the film alone, in VASP, 3 runs (110 atoms): 386 to 2,572 s each on 16 vCPUs (AMD EPYC, Intel Xeon).", "a search for the reaction's paths with the learned potential PET-MAD and D3(BJ), 3 runs (112 atoms): 8,402 to 10,594 s each on 8 vCPUs (AMD EPYC).", "r²SCAN+rVV10 search for the saddle and its two sides, in VASP, with the learned potential PET-MAD choosing the steps, 6 runs (112 atoms): 1,235 to 3,204 s each on 16 vCPUs (AMD EPYC, Intel Xeon).", "r²SCAN+rVV10 relaxation of the products, in VASP, with the learned potential PET-MAD choosing the steps, 6 runs (112 atoms): 555 to 1,766 s each on 16 vCPUs (AMD EPYC).", "r²SCAN+rVV10 relaxation of the film once the gas is taken out, in VASP, with the learned potential PET-MAD choosing the steps, 5 runs (110 atoms): 699 to 1,571 s each on 16 vCPUs (AMD EPYC).", "single points in r²SCAN+rVV10, then rev-vdW-DF2, then r²SCAN, then PBE0-D3(BJ), in VASP, 9 runs (2 to 112 atoms): 238 to 7,114 s each on 16 vCPUs (AMD EPYC, Intel Xeon).", "r²SCAN+rVV10 vibrations of the reacting atoms, by finite differences, in VASP, 10 runs (110 to 112 atoms): 1,087 to 13,334 s each on 16 vCPUs (AMD EPYC, Intel Xeon).", "r²SCAN+rVV10 single points with no spin, opposed spins and as a triplet, in VASP, 5 runs (112 atoms): 1,473 to 2,956 s each on 16 vCPUs (AMD EPYC, Intel Xeon).", "r²SCAN+rVV10 relaxation and vibrations of the free gas, in VASP (2 atoms): 341 s on 16 vCPUs (Intel Xeon)."]}